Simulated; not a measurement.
{"formula": "C11H13NO", "space_group": "P2_1", "property": "effective masses", "method": {"name": "r²SCAN+rVV10 without spin–orbit coupling or phonons, as the bare bands' conductivity masses, averaged over each edge's carriers at 300 K", "program": "The DFT code and BoltzTraP2 26.3.1"}, "notes": ["A carrier's mass is the harmonic mean over directions.", "The distance to the next band is the least at one k-point, among the states within 0.1 eV of the edge.", "A density-of-states mass gives the effective density of states at 300 K, and can lie under the conductivity mass where a band isn't parabolic.", "Coordinates of k are in the reciprocal axes of the conventional cell.", "The remaining notes are on the crystal's structure and ground state.", "In a crystal of molecules, the gap in r²SCAN+rVV10 was typically 35 to 45% narrower than by G₀W₀ in our tests."], "values": {"electron_mass_mₑ": 9.7, "electron_masses_by_direction_mₑ": {"along b": 6.1, "at 4° from a": 8.3, "at 4° from the normal to the ab plane": 38}, "electron_density_of_states_mass_mₑ": 6.8, "effective_density_of_conduction_states_at_300_K_per_cm3": 4.4e+20, "conduction_bottom_at": "zone-boundary point k = (0.5, 0, −0.5)", "distance_to_the_next_conduction_band_eV": 0.0, "hole_mass_mₑ": 4.9, "hole_masses_by_direction_mₑ": {"at 6° from c": 3.1, "along b": 6.6, "at 6° from the normal to the bc plane": 7.1}, "hole_density_of_states_mass_mₑ": 4.1, "effective_density_of_valence_states_at_300_K_per_cm3": 2.1e+20, "valence_top_at": "Γ", "distance_to_the_next_valence_band_eV": 0.0}, "structure": {"cell": {"a": 6.246, "b": 8.293, "c": 8.93, "beta": 106.58}, "sites": [["C", "2a", 0.0175, 0, 0.1821], ["C", "2a", 0.0425, 0.9086, 0.0581], ["C", "2a", 0.0775, 0.1043, 0.6816], ["C", "2a", 0.1341, 0.2162, 0.5628], ["C", "2a", 0.1444, 0.3867, 0.0699], ["C", "2a", 0.1667, 0.659, 0.6784], ["C", "2a", 0.189, 0.5677, 0.8237], ["C", "2a", 0.1834, 0.0447, 0.3337], ["C", "2a", 0.3518, 0.4532, 0.0746], ["C", "2a", 0.3761, 0.5456, 0.9506], ["C", "2a", 0.3814, 0.2544, 0.6019], ["H", "2a", 0.0423, 0.329, 0.5586], ["H", "2a", 0.1031, 0.5879, 0.3459], ["H", "2a", 0.1289, 0.3175, 0.1691], ["H", "2a", 0.1366, 0.1554, 0.7989], ["H", "2a", 0.1557, -0.0133, 0.6809], ["H", "2a", 0.2011, 0.8541, 0.0598], ["H", "2a", 0.2434, 0.9386, 0.4073], ["H", "2a", 0.3307, 0.1074, 0.3187], ["H", "2a", 0.4161, 0.3341, 0.5146], ["H", "2a", 0.4347, 0.3133, 0.7158], ["H", "2a", 0.4819, 0.1455, 0.6074], ["H", "2a", 0.4928, 0.4301, 0.1757], ["H", "2a", 0.4652, 0.0999, 0.048], ["O", "2a", 0.3129, 0.732, 0.6375], ["N", "2a", 0.0525, 0.1492, 0.4055]], "relaxed_in": "r²SCAN+rVV10", "starting_structure": "a measured one from the Crystallography Open Database"}, "ground_state": {"method": "r²SCAN+rVV10", "program": "dft", "energy_above_hull_meV_per_atom": 121, "magnetic_order": "none"}, "notes_on_the_results": {"notes": ["The remaining notes are on the crystal's structure and ground state.", "Its volume ends 6% smaller than in the measured structure from which it began. The calculation leaves out thermal and zero-point expansion."], "on_the_method": {"known_error": "We have no test on crystals of molecules or on bands as narrow as its electrons' and holes', whose masses depend strongly on the functional, and whose real carriers often hop as small polarons."}}, "run_times": {"this_property": ["r²SCAN+rVV10 single point with band energies, 5 runs (52 atoms, 24 k-points): from 16 s (bands at 48 k-points) to 62 s (bands at 320 k-points) on 16 vCPUs (AMD EPYC), summing to 3.5 min.", "BoltzTraP2, band interpolation and Boltzmann transport (52 atoms, 6 bands, 329 irreducible k-points): 6 s on 4 vCPUs (AMD EPYC).", "Together these used 56 vCPU-minutes."]}}